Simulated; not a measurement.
{"formula": "Y3SiTe2", "space_group": "C2/c", "property": "electric field gradients and quadrupole couplings", "method": {"name": "r²SCAN+rVV10", "program": "dft", "known_error": "In our tests on 74 crystals, 83 quadrupole couplings of various elements lay typically 10% from the measured ones, and within 25% four times in five, though small ones can be far off."}, "notes": ["The gradients are for atoms at rest. Vzz is the tensor's principal value of largest size. A site's number counts its element's sites in the structure's order.", "Spin–orbit coupling is left out, which can move the gradients at and beside Te. In our tests it moved some heavy elements' by next to nothing, and Bi's in Bi₂Se₃ by over half."], "caution": "Some of these results are doubtful; see the notes after them.", "values": {"sites": {"Y1": {"Vzz_1e21_V_per_m2": -6.62, "asymmetry": 0.07}, "Y2": {"Vzz_1e21_V_per_m2": 3.01, "asymmetry": 0.48}, "Si": {"Vzz_1e21_V_per_m2": -0.76, "asymmetry": 0.15, "Vzz_axis": "towards a neighbouring Y"}, "Te1": {"Vzz_1e21_V_per_m2": -2.73, "asymmetry": 0.36}, "Te2": {"Vzz_1e21_V_per_m2": 6.34, "asymmetry": 0.08}}}, "structure": {"cell": {"a": 7.508, "b": 12.785, "c": 7.364, "beta": 109.68}, "sites": [["Y", "4c", 0.25, 0.25, 0], ["Y", "8f", 0.2155, 0.0733, 0.4952], ["Si", "4e", 0, 0.9104, 0.25], ["Te", "4e", 0, 0.259, 0.25], ["Te", "4e", 0, 0.5809, 0.25]], "relaxed_in": "r²SCAN+rVV10", "starting_structure": "a calculated one from the Alexandria database"}, "ground_state": {"method": "r²SCAN+rVV10", "program": "dft", "energy_above_hull_meV_per_atom": 20, "magnetic_order": "none"}, "notes_on_the_results": {"notes": ["By Löwdin's projections, Si's p orbital along the axis of Vzz holds 1.16 electrons, and the two across it 1.14 each on average. These counts move charge from anions to cations, so they compare only between sites with like neighbours, and to about 0.03 electron. In our tests an imbalance of under 0.2 electron followed the gradient poorly.", "At Y1, Y2, Te1 and Te2, a coarser mesh of k-points may change the gradient by up to a quarter, or by 0.04 × 10²¹ V/m² where it is small.", "The remaining notes are on the crystal's structure and ground state.", "The crystal lies 20 meV per atom above another structure of this formula, one built by analogy with a form of Nd₃SiTe₂, in space group Fddd."]}, "run_times": {"this_property": ["r²SCAN+rVV10 single point with electric field gradients, 2 runs (12 atoms): 15 s (288 k-points) and 16 s (576 k-points) on 16 vCPUs (AMD EPYC).", "r²SCAN+rVV10 single point (12 atoms, 288 k-points): 25 s on 16 vCPUs (Intel Xeon).", "Together these used 15 vCPU-minutes."]}}